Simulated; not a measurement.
{"formula": "Sr6YRh(BO3)6", "space_group": "R-3", "property": "point defect", "of": {"defect": "Li on Sr's site"}, "method": {"name": "HSE06 supercell at one k-point, with the atoms held where r²SCAN left them after a search in PBEsol, and corrected for its size", "program": "VASP 6.6.1, with our DFT code for the band gap and the permittivities, and pydefect 0.10.1 for the correction", "known_error": "Only two deep acceptors' levels were checked, which were 0.06 and 0.13 eV deeper than measured; it binds localised holes less deeply than our study in r²SCAN, by up to 2 eV in the widest gaps."}, "notes": ["Charges from +1 to −1 were calculated, in a supercell of 128 atoms whose images lie 12.2 Å apart. There, at one mean-value k-point, away from Γ, VASP relaxed nine defect structures with PBEsol, and then, with r²SCAN, the best at each charge that the defect held. A relaxation stops, often at its first step in the second functional, once it is predicted to gain under 4 meV more in the first or 8 meV in the second, and that gain is counted. One that runs out of steps may have up to 50 meV left. The size correction (after Kumagai and Oba) uses a static permittivity of 10.1 to 10.3 by axis.", "Only the nearest neighbours are listed, so longer bonds may be left out.", "In such a compound of Rh, HSE06's gap may be too wide as well as too narrow, and the levels' depths err with it.", "The remaining notes are on the crystal's structure and ground state.", "In our tests on compounds of Rh, Ir, Pd, Pt or Au with oxygen or a halogen, the gap in r²SCAN was typically 30 to 50% narrower than HSE06's, which may itself be too wide."], "structure": {"cell": {"a": 12.231, "c": 9.116}, "sites": [["Sr", "18f", 0.0427, 0.4708, 0.3034], ["Y", "3a", 0, 0, 0], ["Rh", "3b", 0, 0, 0.5], ["B", "18f", 0.0562, 0.1928, 0.2408], ["O", "18f", 0.0071, 0.2631, 0.1873], ["O", "18f", 0.0322, 0.8726, 0.1534], ["O", "18f", 0.0419, 0.1631, 0.3895]], "relaxed_in": "r²SCAN", "starting_structure": "a calculated one from the Materials Cloud three-dimensional crystals database, as copied in the data set Massive Atomic Diversity"}, "values": {"host_band_gap_eV": 4.39, "stable_charges": [0, -1], "further_charges_may_be_stable": true, "transition_levels": [{"charges": "0/-1", "above_valence_band_eV": 1.04, "below_conduction_band_eV": 3.35}]}, "ground_state": {"method": "r²SCAN", "program": "our DFT code", "energy_above_hull_meV_per_atom": 0, "magnetic_order": "none"}, "notes_on_the_results": {"notes": ["VASP then ran HSE06 on three of the defect's structures and on the perfect cell, with the atoms held. Those are the states that were stable in r²SCAN or might become so, and the hybrid hasn't tested any other charge. The valence-band top is the perfect cell's highest level, moved by r²SCAN's step from its k-point to the true top, and the gap of 4.4 eV is HSE06's by our DFT code.", "As the Fermi level rises through the gap, the defect's charge goes from 0 to −1. (0/−1) lies 1.04 eV above the valence-band top and 3.35 eV below the conduction-band bottom. No positive state was found to be stable in the gap (but no starting structure put a second hole into the first one's distortion).", "Counting from the valence-band top, the study from r²SCAN's energies, in the same gap, has (0/−1) at 1.42 eV. That study's energy at a charge of 0 isn't plain r²SCAN's, whose self-interaction tends to spread a carrier. The trapped hole's energy is taken from its orbital, as calculated in the same structure without that carrier.", "At a charge of −1, it has 3 O at 2.00 Å and 1 B at 2.91 Å, where Sr had 9 O at 2.55 to 2.87 Å and 3 B at 2.91 to 3.06 Å (of which 2 B are now 3.35 to 3.75 Å away and 6 O are now 3.04 to 3.62 Å away), and lies 0.9 Å off the site. At a charge of 0, with one unpaired electron and 69% of the atoms' spin on one Rh, it has 3 O at 1.99 Å and 1 B at 2.93 Å, where Sr had 9 O at 2.55 to 2.87 Å and 3 B at 2.91 to 3.06 Å (of which 2 B are now 3.35 to 3.76 Å away and 6 O are now 3.04 to 3.64 Å away), and lies 0.9 Å off the site.", "With self-interaction taken out, the study in r²SCAN traps a hole 1.42 eV from the valence-band top, at a charge of 0. Methods can differ by half an eV or more on such a carrier, even on one structure."]}, "run_times": {"this_property": ["Our DFT code, r²SCAN single point (32 atoms, 3×3×3 k-mesh): 12 s on 4 vCPUs (AMD EPYC).", "Our DFT code, HSE06 single point with band energies (32 atoms, 3×3×3 k-mesh, bands at 2 k-points): 1.7 min on 16 vCPUs (AMD EPYC).", "Our DFT code, r²SCAN single point with band energies (32 atoms, 4×4×4 k-mesh, bands at 4 k-points): 8 s on 16 vCPUs (AMD EPYC).", "Our DFT code, r²SCAN DFPT Γ-point phonons, permittivity and Born charges with their ground state (32 atoms, 54 k-points, further k-points of its own for the field's response): 95 s on 16 vCPUs (AMD EPYC).", "pydefect, finite-size charge corrections, 26 runs: 2 to 4 s each on 4 vCPUs, summing to 65 s.", "Its runs, timed or not, include those on the perfect crystal, and the semilocal search for the defect's structures."]}}